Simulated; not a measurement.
{"reaction": "[CrO₂Cl(OH)] + Cl⁻ + H₂O + H⁺ ⇌ [CrO₂Cl₂(H₂O)₂]", "what": "Exchange of hydroxide, oxide or water for Cl⁻, and a proton, to give Cr(VI) with 2 × chloride, at a net charge of 0", "ligand": {"name": "chloride", "as_a_neutral_molecule": "HCl", "SMILES_without_its_movable_protons,_and_with_its_donors_numbered": "[Cl-:1]"}, "about": "An equilibrium in water at 25 °C and infinite dilution, of the sort that decides what wet etches, cleans and polishes dissolve and keep in solution. A complex here has one central atom, and is given in its lowest form found, with whatever number of bound waters that has. Ions and ligands are crossed to fill series, so many of these species would really precipitate, polymerise or react further, or form too slowly to be seen, and none of that is considered.", "series": ["Exchange of hydroxide, oxide or water for Cl⁻, and a proton, to give M(VI) with 2 × chloride, at a net charge of 0", "Exchange of hydroxide, oxide or water for L, with a charge of −1, and a proton, to give Cr(VI) with 2 × L, at a net charge of 0", "Exchange of hydroxide, oxide or water for Cl⁻, and a proton, to give Cr(VI) with n × chloride, at a net charge of 0", "Exchange of hydroxide, oxide or water for Cl⁻, and a proton, to give Cr(VI) with 2 × chloride, at a net charge of q"], "method": {"solvent": "There are two models of the water, both inside a continuum. The fuller one gives each solute 12 explicit outer waters, beyond any that are bound to its centre. The other has no outer waters. The continuum has no hydrogen bonds, and hydrates small or highly charged ions too weakly, so without outer waters a reaction that neutralises charge is often too favourable by many powers of ten.", "structures": "The learned potential OrbMol-v2, with a cheap continuum and corrections from DFT, searched the number of bound waters, the donors, the protons' places, the shape and the conformation. The lowest forms were then relaxed in B3LYP-D4 by PySCF, in C-PCM water with SMD's radii, with def2-SVP on H to F, def2-TZVP on heavier atoms (less the main groups' f functions), and diffuse functions on N, chalcogens and halogens. They were ranked by their free energy in ωB97M-V, the main method, less 8 kJ/mol for each bound water, which is our estimate of its gain from outer waters. The lowest was given outer waters, as were any close second and any likely form with one or two more bound waters, which may last only among outer ones. The lowest of those was then taken, by that method and the potential's vibrations, or by DFT's own where those were in doubt. It's used in every method. The model with no outer waters uses the form from which that cluster was begun, which needn't be its own lowest. Except under its clusters, a species is described below as it is with no outer waters.", "outer_waters": "The learned potential searched about 250 arrangements of the outer waters on that form, and B3LYP-D4 relaxed the whole of the likeliest cluster in which the solute keeps its protons and ligands. Its vibrations are from one-sided differences of DFT's forces, less the potential's estimate of their anharmonic error. A solute X has the chemical potential of X(H₂O)₁₂, less that of (H₂O)₁₂ at a twelfth of the liquid's concentration. One minimum so stands for the liquid's many arrangements. Bound waters may come off as it relaxes, which leaves more than 12 outer ones, and those further ones are subtracted at water's own chemical potential. The solute's conformation isn't searched again among the waters, so it may keep an inner hydrogen bond that they would really open. A free ligand, or an ion with only water's ligands, usually has the mean of two or three independent searches. Any CCSD(T) value with outer waters is ωB97M-V's, plus what CCSD(T) changes in the reaction without them, in which each proton is for this counted as H₃O⁺ less H₂O. There is none if a species has another form among the waters.", "free_energies": "All methods share the terms for nuclear motion: a rigid rotor with B3LYP-D4's unscaled harmonic vibrations, from differences of its forces, with Grimme's free-rotor entropy for modes under about 100 cm⁻¹. Small imaginary wavenumbers, which waters' nearly free turns often give, count as real. The terms include the spin's multiplicity and the symmetry number, which for a complex and its clusters is that of its donors on the nearest ideal polyhedron, halved if it's chiral and its ligand isn't. A linear complex has the whole molecule's, if that is larger. Other forms, conformers and orbital degeneracy aren't counted. Solutes are at 1 mol/L, and water is the pure liquid.", "stand_ins": "So it searched again, with a closed-shell element standing in for the centre, for the outer waters of [CrO₂Cl(OH)], and for the outer waters of [CrO₂Cl₂(H₂O)₂]. DFT relaxed both results with the real element, and the second was taken if it was clearly lower or a new form.", "energies": "Final energies are single points by PySCF, in the def2-TZVPD basis with density fitting, in SMD's continuum of water at 25 °C, with SMD18's radii for Br and I and at least 2 Å for each metal. Elements past Kr have def2's scalar-relativistic core potentials, and there is no other relativity, no spin–orbit coupling and no counterpoise correction. The second continuum is C-PCM, with 1.2 times the van der Waals radii (1.32 Å for H, and at least 2.4 Å for metals) and no surface tensions. The values in a vacuum are on the same structures. There most ions with two or more negative charges don't bind their last electrons, which only the basis holds in. CCSD(T) is a composite estimate of its basis limit in a vacuum, with ωB97M-V's solvation energy added: Hartree–Fock in quadruple zeta, MP2's correlation extrapolated from triple and quadruple zeta (both by PySCF), and Psi4's DLPNO-CCSD(T) less its local MP2 in triple zeta, with its normal cut-offs, but for a tight one on pairs and looser ones on triples. The bases are jun-cc-pV(n+d)Z for H, B to F and Al to Cl, cc-pwCVnZ for the d block, and aug-cc-pwCVnZ less its highest diffuse shell for the heavier p block, with core potentials from Cu on. The d block's outer cores and the heavier p block's d shells are correlated, and other cores are frozen. On 14 small reactions of ours, the local approximation was 0.014 eV (0.6% of their mean size) from canonical CCSD(T) on average, and at most 0.04 eV (3%), and bound every complex a little too weakly. The local approximation can err more for a metal's oxo ions than for other species. On seven such reactions it was within 0.04 eV of canonical CCSD(T) for four, and off by 1.0, 2.2 and 2.3 powers of ten for the rest, the last being for HMnO₄'s pKa with no outer waters, which it puts at −2.0 against the canonical −4.3 (about 50% off).", "water": "With outer waters, a water molecule's chemical potential is the step from (H₂O)₁₂ to (H₂O)₁₃, by the means of about 16 searches of each. Without them, it's that of one molecule in the continuum, at 55.34 mol/L.", "protons": "With outer waters, the proton's chemical potential is calculated, as the step from (H₂O)₁₂ to H⁺(H₂O)₁₂. Without them it isn't calculated: its hydration free energy is −1112.5 kJ/mol, which Tissandier and colleagues derived from measurements (as given by Kelly, Cramer and Truhlar, J. Phys. Chem. B 111, 408).", "properties": "Charges, spins and Wiberg's bond orders are of ωB97M-V's orbitals in SMD, in intrinsic atomic orbitals that are built on the free atoms' Hartree–Fock orbitals. The frontier levels are that calculation's too, where the lowest empty one is often a diffuse state, and the dipole is about the centre of mass.", "tests": "Of 464 species that were searched again with twice the starts, 13 came out over 14 kJ/mol lower with outer waters, which is 2.5 powers of ten in a constant, and 13 as much higher. The largest fall was 25 kJ/mol. Of 925 searches of outer waters on ions that had several, 1 ended over 25 kJ/mol above their middle one, or the lower of two. Such a stray is left out, but wouldn't be noticed in a complex with a ligand, which nearly always has only one. In 189 reactions with no outer waters, ωB97M-V/def2-QZVPPD was 2.9 kJ/mol from the main method on average (4.2% of their free energies' mean size). In 189 reactions with no outer waters, ωB97M-V by Psi4 was 0.9 kJ/mol from the main method on average (1.3% of their free energies' mean size).", "runs": "The runs below include those on rival forms, whose warnings needn't apply to the forms that are used."}, "doubts": ["Some of these results are doubtful; see the notes after them."], "no_value_with_outer_waters": "No cluster of [CrO₂Cl(OH)] lasted in DFT: in 5 attempts, a hydroxide or hydronium ion split off.", "results": [{"model": "with no outer waters", "equation": "[CrO₂Cl(OH)] + Cl⁻ + H₂O + H⁺ ⇌ [CrO₂Cl₂(H₂O)₂]", "known_error": "We found too few measured constants of this sort to check it. As a rough guide, this is the check of our binding constants. Against 553 binding constants that were measured, or follow from measured constants, ωB97M-V's values with no outer waters were 9.3 powers of ten off on average (185% of their mean size), with a mean error of +9.3.", "log₁₀ K of exchange": {"ωB97M-V": -4.8, "PBE0-D3(BJ)": -3.6, "r²SCAN-D4": -3.4, "LC-ωPBE-D3(BJ)": -2.7}, "in_another_continuum": {"ωB97M-V in C-PCM": -7.4}}], "free_energy's_parts_kJ_per_mol": {"ωB97M-V energy in a vacuum": -1448.0, "ωB97M-V SMD solvation": 257.0, "the protons' cited hydration": 1112.5, "B3LYP-D4 nuclear motion, with spin and symmetry": 106.0, "total with no outer waters": 27.6}, "species": [{"species": "[CrO₂Cl(OH)]", "spin": "singlet", "coordination_number": 4, "shape": "tetrahedral", "bonds_to_the_centre": [{"donor": "Cl", "B3LYP-D4_lengths_Å": [2.151], "ωB97M-V_bond_orders": [0.76]}, {"donor": "O", "B3LYP-D4_lengths_Å": [1.558, 1.56], "ωB97M-V_bond_orders": [1.84, 1.83]}, {"donor": "OH", "B3LYP-D4_lengths_Å": [1.725], "ωB97M-V_bond_orders": [0.94]}], "ωB97M-V_charges_e": {"Cr": 1.38, "Cl": -0.35, "O, on average": -0.4, "OH": -0.22}, "most_positive_proton": {"on": "O", "ωB97M-V_charge_e": 0.446, "B3LYP-D4_bond_length_Å": 0.98}, "ωB97M-V_levels_eV": {"highest filled": -11.577, "lowest empty": -2.078}, "ωB97M-V_dipole_D": 3.56, "ωB97M-V_SMD_solvation_energy_kJ_per_mol": -31.9, "CCSD_T1_diagnostic": 0.035, "B3LYP-D4_zero_point_energy_kJ_per_mol": 57.1, "symmetry_number": 1, "searched": {"relaxations by the learned potential": 132, "constitutions ranked by DFT": 2, "forms that DFT began to relax": 6}}, {"species": "Cl⁻", "spin": "singlet", "ωB97M-V_most_negative_donor's_charge_e": -1.0, "ωB97M-V_levels_eV": {"highest filled": -8.9, "lowest empty": 2.17}, "ωB97M-V_dipole_D": 0.0, "ωB97M-V_SMD_solvation_energy_kJ_per_mol": -269.7, "CCSD_T1_diagnostic": 0.0066, "B3LYP-D4_zero_point_energy_kJ_per_mol": 0.0, "symmetry_number": 1, "its_clusters_with_outer_waters": [{"hydrogen_bonds_given_to_the_outer_waters": 0, "hydrogen_bonds_taken_from_them": 4, "ωB97M-V_charge_on_them_e": -0.25, "ωB97M-V_chemical_potential_less_that_with_no_outer_waters_kJ_per_mol": -32.2}, {"hydrogen_bonds_given_to_the_outer_waters": 0, "hydrogen_bonds_taken_from_them": 4, "ωB97M-V_charge_on_them_e": -0.27, "ωB97M-V_chemical_potential_less_that_with_no_outer_waters_kJ_per_mol": -30.5}, {"hydrogen_bonds_given_to_the_outer_waters": 0, "hydrogen_bonds_taken_from_them": 4, "ωB97M-V_charge_on_them_e": -0.26, "ωB97M-V_chemical_potential_less_that_with_no_outer_waters_kJ_per_mol": -31.9}]}, {"species": "[CrO₂Cl₂(H₂O)₂]", "spin": "singlet", "coordination_number": 6, "shape": "distorted octahedral", "opposite_each_other": ["Cl and Cl", "H₂O and O", "H₂O and O"], "bonds_to_the_centre": [{"donor": "Cl", "B3LYP-D4_lengths_Å": [2.276, 2.277], "ωB97M-V_bond_orders": [0.62, 0.62]}, {"donor": "O", "B3LYP-D4_lengths_Å": [1.557, 1.557], "ωB97M-V_bond_orders": [1.95, 1.95]}, {"donor": "H₂O", "B3LYP-D4_lengths_Å": [2.272, 2.28], "ωB97M-V_bond_orders": [0.17, 0.17]}], "ωB97M-V_charges_e": {"Cr": 1.25, "Cl, on average": -0.43, "O, on average": -0.3, "H₂O, on average": 0.11}, "most_positive_proton": {"on": "O", "ωB97M-V_charge_e": 0.426, "B3LYP-D4_bond_length_Å": 0.972}, "ωB97M-V_levels_eV": {"highest filled": -10.914, "lowest empty": -2.326}, "ωB97M-V_dipole_D": 8.67, "ωB97M-V_SMD_solvation_energy_kJ_per_mol": -75.4, "CCSD_T1_diagnostic": 0.0317, "B3LYP-D4_zero_point_energy_kJ_per_mol": 155.2, "symmetry_number": 2, "searched": {"relaxations by the learned potential": 132, "constitutions ranked by DFT": 4, "forms that DFT began to relax": 6}, "other_forms": [{"form": "[CrO₂Cl₂]", "spin": "singlet", "shape": "tetrahedral", "donors": {"Cl": 2, "O": 2}, "free_energy_above_it_with_no_outer_waters_kJ_per_mol": {"ωB97M-V": -17.6, "PBE0-D3(BJ)": -30.9, "r²SCAN-D4": -21.0, "LC-ωPBE-D3(BJ)": -21.3}}, {"form": "[CrO₂Cl₂(H₂O)]", "spin": "singlet", "shape": "trigonal bipyramidal", "donors": {"Cl": 2, "H₂O": 1, "O": 2}, "free_energy_above_it_with_no_outer_waters_kJ_per_mol": {"ωB97M-V": -3.3, "PBE0-D3(BJ)": -7.0, "r²SCAN-D4": 1.1, "LC-ωPBE-D3(BJ)": -7.1}}], "B3LYP-D4_harmonic_wavenumbers_cm⁻¹": "77 109 120 148 164 179 216 220 242 242 278 280 328 336 451 456 535 592 644 1021 1061 1574 1580 3734 3739 3812 3813", "B3LYP-D4_atoms_Å": "Cr 0.000 0.000 0.000; Cl -1.309 -1.798 0.491; Cl 0.784 2.115 0.303; O 1.373 -0.735 0.012; O -0.396 0.139 -1.500; O 0.101 0.053 2.277; O -1.934 1.061 0.544; H -0.627 -0.410 2.724; H 0.115 0.945 2.662; H -1.818 1.881 1.052; H -2.555 0.521 1.062", "forms_compared_with_outer_waters": {"about": "Each is from its own search, and as DFT left it. Their free energies are by ωB97M-V and the learned potential's vibrations, and are unsure by about 10 kJ/mol. ", "forms": [{"form": "[CrO₂Cl₂(H₂O)₂]", "spin": "singlet", "shape": "octahedral", "donors": {"Cl": 2, "O": 2, "H₂O": 2}, "free_energy_kJ_per_mol": 0}, {"form": "[CrO₂Cl₂]", "spin": "singlet", "shape": "tetrahedral", "donors": {"Cl": 2, "O": 2}, "free_energy_kJ_per_mol": 18}]}, "its_clusters_with_outer_waters": [{"hydrogen_bonds_given_to_the_outer_waters": 4, "hydrogen_bonds_taken_from_them": 3, "ωB97M-V_charge_on_them_e": 0.16, "B3LYP-D4_bonds_to_the_centre_Å": {"Cl": [2.28, 2.317], "O": [1.56, 1.562], "H₂O": [2.178, 2.232]}, "ωB97M-V_chemical_potential_less_that_with_no_outer_waters_kJ_per_mol": 2.4}], "the_first_cluster's_B3LYP-D4_atoms_Å": "Cr 0.000 0.000 0.000; Cl 0.760 -2.135 0.250; Cl -1.433 1.811 0.179; O 1.255 0.746 0.557; O 0.127 0.065 -1.553; O -0.561 -0.302 2.139; O -1.907 -1.033 -0.194; H -1.118 -1.104 2.351; H -0.994 0.456 2.601; H -2.707 -0.642 0.256; H -1.955 -2.001 0.022; O 0.340 -3.475 4.129; H 0.265 -3.642 5.081; H 0.867 -2.645 4.052; O -4.206 -0.308 0.972; H -4.588 0.554 0.752; H -4.092 -0.316 1.962; O -2.345 1.825 -3.036; H -3.147 2.361 -3.136; H -2.088 1.943 -2.103; O 1.618 -1.058 3.636; H 0.864 -0.693 3.111; H 1.714 -0.465 4.397; O -2.574 -3.558 0.476; H -3.528 -3.407 0.227; H -2.289 -4.370 0.034; O -2.696 -0.952 -2.890; H -2.386 -1.032 -1.961; H -2.651 0.016 -3.057; O -1.910 -2.480 2.916; H -1.168 -2.939 3.379; H -2.128 -3.006 2.114; O -3.702 -0.490 3.622; H -3.097 -1.256 3.504; H -3.100 0.274 3.740; O -5.107 -2.202 -2.804; H -5.812 -1.579 -3.032; H -4.263 -1.684 -2.888; O -5.081 -2.749 -0.090; H -5.136 -2.576 -1.061; H -4.902 -1.865 0.303; O 3.755 -1.021 1.841; H 3.027 -1.015 2.504; H 3.327 -1.341 1.032; O -1.816 1.617 3.630; H -1.346 1.888 4.435; H -2.070 2.445 3.192"}], "notes_on_the_results": {"doubts": ["[CrO₂Cl(OH)]: CCSD's T1 diagnostic is large, at 0.035, so CCSD(T) is less sure than usual.", "[CrO₂Cl₂(H₂O)₂]: CCSD's T1 diagnostic is large, at 0.032, so CCSD(T) is less sure than usual."]}, "run_times": ["a search by a learned potential (OrbMol-v2, with a cheap continuum), with single points and forces by B3LYP-D4 in C-PCM water in PySCF, 2 runs (9 to 11 atoms): 80 to 85 s each on 8 vCPUs (AMD EPYC).", "relaxation of the likeliest forms by B3LYP-D4 in C-PCM water, in PySCF, 2 runs (3 to 9 atoms): 17 to 153 s each on 4 vCPUs (AMD EPYC).", "a search by a learned potential (OrbMol-v2, with a cheap continuum), with single points by B3LYP-D4 in C-PCM water in PySCF (3 atoms): 18 s on 8 vCPUs (AMD EPYC).", "vibrations by B3LYP-D4 in C-PCM water, in PySCF, 4 runs (3 to 8 atoms): 5 to 115 s each on 4 vCPUs (AMD EPYC).", "def2-TZVPD single points in PySCF, in four functionals in SMD water, and in ωB97M-V also in C-PCM and a vacuum, 7 runs (1 to 11 atoms): 9 to 363 s each on 4 vCPUs (AMD EPYC).", "a search for forms with more bound waters by a learned potential (OrbMol-v2, with a cheap continuum), with single points by B3LYP-D4 in C-PCM water in PySCF (9 atoms): 23 s on 8 vCPUs (AMD EPYC).", "a search of outer waters by a learned potential (OrbMol-v2, with a cheap continuum), 6 runs (37 to 47 atoms): 419 to 823 s each on 32 vCPUs (AMD EPYC).", "relaxation with outer waters by B3LYP-D4 in C-PCM water, in PySCF, 9 runs (37 to 47 atoms): 310 to 2,781 s each on 16 vCPUs (AMD EPYC, Intel Xeon).", "a search of outer waters by a learned potential (OrbMol-v2, with a cheap continuum), with a closed-shell stand-in for the centre, 3 runs (41 to 47 atoms): 482 to 1,060 s each on 32 vCPUs (AMD EPYC, Intel Xeon).", "single point by B3LYP-D4 in C-PCM water, in PySCF (1 atoms): 11 s on 4 vCPUs (AMD EPYC).", "vibrations with outer waters by B3LYP-D4 in C-PCM water, in PySCF, 5 runs (37 to 47 atoms): 642 to 1,662 s each on 32 vCPUs (AMD EPYC).", "def2-TZVPD single points in PySCF, in three functionals in SMD water, 3 runs (37 atoms): 535 to 639 s each on 8 vCPUs (AMD EPYC, Intel Xeon).", "relaxation of the likeliest forms by B3LYP-D4 in C-PCM water, in PySCF (11 atoms): 186 s on 8 vCPUs (AMD EPYC).", "vibrations by B3LYP-D4 in C-PCM water, in PySCF (11 atoms): 123 s on 16 vCPUs (AMD EPYC).", "def2-TZVPD single points in PySCF, in three functionals in SMD water, 2 runs (41 to 47 atoms): 936 to 1,878 s each on 16 vCPUs (AMD EPYC)."]}